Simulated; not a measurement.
{"formula": "Sr3Sc2O5Cl2", "space_group": "I4/mmm", "property": "relaxed structure and formation energy", "method": {"name": "r²SCAN", "program": "dft", "known_error": "On oxides and halides in our tests, it missed measured formation enthalpies by 0.07 eV per atom and volumes by 1% on average. Its competing phases and elements may have used any of our builds. Put on one zero, their energies agreed within 0.13 meV per atom in nine of ten, but about one magnetic run in fifty ended in another state."}, "notes": ["A learned potential took the relaxation's first steps, and DFT finished it. No distortion of lower symmetry was looked for, except any that an order of spins or orbitals brings, so the crystal may be unstable against one.", "The hull is built from a list of measured and predicted phases of these elements, in the same method. Most of those were relaxed by a learned potential and then loosely by DFT, which in a few left the potential's cell as it was.", "In our tests the cohesive energies of 22 transition metals missed by 0.4 eV per atom on average, and a compound carries its elements' errors in proportion.", "A label such as Sr1 counts that element's sites, in the structure's order.", "Our list of phases has no other structure of this formula, so none was compared.", "The gap in r²SCAN is typically 20 to 30% too narrow, by our tests."], "values": {"formation_energy_eV_per_atom": -3.367, "energy_above_hull_meV_per_atom": 0, "cohesive_energy_eV_per_atom": 5.89, "band_gap_eV": 4.6, "gap_is_direct": false, "least_direct_gap_eV": 4.86, "density_g_per_cm3": 4.19, "volume_Å3_per_atom": 16.63, "magnetic_order": "none", "dimensions_of_bonding": 3, "is_polar": false, "nearest_neighbours_Å": {"Sc–O": 1.97, "Sr–O": 2.55, "Sc–Cl": 2.88}, "neighbours": {"Sr1": "12 O (4 at 2.91 and 8 at 3.03 Å) [SrO₁₂ cuboctahedron]", "Sr2": "4 O at 2.55 Å and 5 Cl (4 at 3.11 and 1 at 3.22 Å)", "Sc": "5 O (1 at 1.97 and 4 at 2.07 Å) and 1 Cl at 2.88 Å [ScO₅Cl octahedron, uneven bonds, angles 83 to 97°]", "O1": "2 Sc at 1.97 Å (180° apart) and 4 Sr at 2.91 Å", "O2": "2 Sc at 2.07 Å (166° apart) and 4 Sr (2 at 2.55 and 2 at 3.03 Å)", "Cl": "1 Sc at 2.88 Å and 5 Sr (4 at 3.11 and 1 at 3.22 Å)"}, "shortest_distances_of_other_pairs_Å": {"Sr–Sc": 3.41, "Sr–Sr": 3.75, "Sc–Sc": 3.94}, "lowest_mixture_of_other_formulas": [{"formula": "Sr2ScO3Cl", "space_group": "P4/nmm", "share_of_atoms": 0.467, "formation_energy_eV_per_atom": -3.325, "structure_is_from": "OQMD"}, {"formula": "SrSc2O4", "space_group": "Pnma", "share_of_atoms": 0.35, "formation_energy_eV_per_atom": -3.647, "structure_is_from": "the Materials Project"}, {"formula": "Sr4OCl6", "space_group": "P6_3mc", "share_of_atoms": 0.183, "formation_energy_eV_per_atom": -2.928, "structure_is_from": "the Materials Project"}], "energy_above_that_mixture_meV_per_atom": -2}, "structure": {"cell": {"a": 4.109, "c": 23.638}, "sites": [["Sr", "2a", 0, 0, 0], ["Sr", "4e", 0, 0, 0.1585], ["Sc", "4e", 0, 0, 0.4167], ["O", "2b", 0, 0, 0.5], ["O", "8g", 0, 0.5, 0.0942], ["Cl", "4e", 0, 0, 0.2948]], "relaxed_in": "r²SCAN", "before_relaxation": {"source": "a calculated one, made by putting other elements into a structure from the Materials Project or the Crystallography Open Database and relaxing it with the learned potential PET-OMat", "space_group": "I4/mmm", "cell": {"a": 4.144, "c": 23.889}, "sites": [["Sr", "2a", 0, 0, 0], ["Sr", "4e", 0, 0, 0.1581], ["Sc", "4e", 0, 0, 0.4169], ["O", "2b", 0, 0, 0.5], ["O", "8g", 0, 0.5, 0.0941], ["Cl", "4e", 0, 0, 0.2954]]}}, "notes_on_the_results": {"notes": ["Through its 12 O, Sr1 shares faces with 6 Sr and 8 Sc, and corners with 12 Sr. Through its 4 O and 5 Cl, Sr2 shares faces with 5 Sr and 4 Sc, edges with 4 Sr, and corners with 8 Sr and 1 Sc. Through its 5 O and 1 Cl, Sc shares faces with 8 Sr, and corners with 1 Sr and 5 Sc (Sc–O–Sc 166 to 180°).", "The formation energy is relative to fcc Sr (ferromagnetic in r²SCAN, unlike the real metal; the moments lower that metal by about 8 meV per Sr atom), hcp Sc (ferromagnetic in r²SCAN, unlike the real metal; the moments lower that metal by about 40 meV per Sc atom), O₂ molecules and Cl₂ molecules.", "No moments survive from a start with parallel spins.", "The band gap is indirect, from the zone-boundary point k = (0.5, 0.5, 0.5) to Γ. The least direct gap lies at Γ. Here k is in the reciprocal axes of the conventional cell."]}, "run_times": {"relaxation_and_ground_state": ["The learned potential PET-MAD, first guess at the structure, which DFT may not use (12 atoms): 16 s on 4 vCPUs (AMD EPYC).", "r²SCAN single point, 2 runs (12 atoms): 5 s (49 k-points, spin-polarised) and 6 s (243 k-points) on 4 vCPUs (AMD EPYC).", "r²SCAN relaxation (12 atoms, 49 k-points, 5 steps): 9 s on 4 vCPUs (AMD EPYC).", "r²SCAN single point with band energies, 2 runs (12 atoms, 49 k-points): 7 s (bands at 45 k-points) and 11 s (bands at 11 k-points) on 4 vCPUs.", "Together these used 3.6 vCPU-minutes."]}}